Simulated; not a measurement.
{"formula": "PbSe3", "space_group": "P2_1/m", "property": "quasiparticle band gap", "method": {"name": "G₀W₀ from r²SCAN, without phonons or spin–orbit coupling", "program": "dft", "known_error": "We have no test from so narrow a gap in r²SCAN, and in our tests on nine simple compounds of Tl, Pb or Bi, G₀W₀ from r²SCAN was 0.7 eV too wide on average without spin–orbit coupling."}, "notes": ["Spin–orbit coupling on Pb can narrow the gap by tenths of an eV or more where its p or d states form a band edge, above all a degenerate one.", "The DFT code gives the quasiparticle levels, and our own scripts extrapolate them in plane waves and k-points and interpolate them onto a denser mesh of k-points.", "Coordinates of k are in the reciprocal axes of the conventional cell."], "caution": "Some of these results are doubtful; see the notes after them.", "structure": {"cell": {"a": 6.066, "b": 4.195, "c": 9.632, "beta": 105.53}, "sites": [["Pb", "2e", 0.2191, 0.25, 0.4126], ["Se", "2e", 0.6929, 0.25, 0.3772], ["Se", "2e", 0.7371, 0.25, -0.0548], ["Se", "2e", 1.0277, 0.25, 0.8506]], "relaxed_in": "r²SCAN+rVV10", "starting_structure": "a calculated one from the Alexandria database"}, "values": {"band_gap_eV": 0.63, "gap_type": "indirect, but nearly direct", "valence_top_at": "near k = (0.43, 0.24, −0.05)", "conduction_bottom_at": "near k = (0.32, 0, −0.37)", "least_direct_gap_eV": 0.67, "least_direct_gap_at": "near k = (0.39, 0, −0.44)", "numerical_error_eV": 0.06, "quasiparticle_weight_at_valence_top": 0.74, "quasiparticle_weight_at_conduction_bottom": 0.73, "gap_between_the_same_states_in_r²SCAN_eV": 0.3, "gap_between_the_same_states_with_bare_exchange_eV": 3.6, "band_gap_with_spin_orbit_eV": null}, "ground_state": {"method": "r²SCAN+rVV10", "program": "dft", "energy_above_hull_meV_per_atom": 93, "band_gap_eV": 0.3, "band_gap_with_spin_orbit_eV": 0.25, "magnetic_order": "none"}, "notes_on_the_results": {"notes": ["G₀W₀ starts from r²SCAN without rVV10, whose gap on this structure is 0.30 eV.", "Other k-points, in another valley or along a flat band, lie so near an edge in energy that whether the gap is direct is too close to tell. Taken at face value, the valence band is about as high at a point near k = (0.41, 0.01, −0.5) as at a point near k = (0.43, 0.24, −0.05).", "On 64 k-points, with the screening and the empty bands cut off at 100 eV, G₀W₀'s gap is an unconverged 0.61 eV. Extrapolating the mesh, from 32 and 64 points, changes that by +0.03 eV. Extrapolating the basis, by runs with harder PAW files and cutoffs of up to 260 eV on a coarser mesh, and by a remainder that is fitted to higher cutoffs in small cells, changes it by −0.01 eV. An edge lies between the mesh's points, where the correction is interpolated. The numerical error is about ±0.06 eV, mostly from the basis.", "A gap as narrow as r²SCAN's screens too strongly, and one step of GW from it is unreliable.", "The gap with spin–orbit coupling isn't given as a value. The coupling leaves r²SCAN with a least direct gap of 0.28 eV, too narrow to rule out an inversion of the bands. Adding its shifts all the same would leave 0.57 eV, which may be far out. If the bands are inverted, the shifts go to the wrong states, and that figure is too wide by about twice r²SCAN's inverted gap.", "The remaining notes are on the crystal's structure and ground state.", "The crystal's relaxation moved far from the starting structure."]}, "run_times": {"this_property": ["G₀W₀@r²SCAN quasiparticle energies with their ground state, 2 runs (8 atoms): 20 s (32 k-points, 598 bands, 100 eV screening cutoff) and 38 s (4 k-points, 2,318 bands, 260 eV screening cutoff) on 16 vCPUs (AMD EPYC).", "G₀W₀@r²SCAN quasiparticle energies with their ground state (8 atoms, 64 k-points, 598 bands, 100 eV screening cutoff): 68 s on 60 vCPUs (AMD EPYC).", "G₀W₀@r²SCAN quasiparticle energies with their ground state, 3 runs (8 atoms, 4 k-points): from 24 s (598 bands, 100 eV screening cutoff) to 69 s (1,206 bands, 165 eV screening cutoff) on 4 vCPUs (AMD EPYC), summing to 2.2 min.", "r²SCAN+rVV10 single point with band energies, 2 runs (8 atoms, 100 k-points): 6 s (bands at 5 k-points) and 10 s (bands at 22 k-points) on 4 vCPUs (AMD EPYC 9R45).", "r²SCAN single point, 2 runs (8 atoms): 11 s (36 k-points) and 12 s (168 k-points) on 4 vCPUs.", "r²SCAN single point with band energies (8 atoms, 100 k-points, bands at 178 k-points): 11 s on 16 vCPUs (AMD EPYC).", "r²SCAN single point with band energies, 6 runs (8 atoms): from 7 s (100 k-points, bands at 5 k-points) to 17 s (100 k-points, bands at 72 k-points) on 4 vCPUs, summing to 65 s.", "r²SCAN+SOC single point with band energies (8 atoms, 72 k-points, with a search for the band edges over many further k-points): 4 s on one H100 GPU.", "r²SCAN+SOC single point with band energies (8 atoms, 72 k-points, bands at 9 k-points): 13 s on 16 vCPUs (Intel Xeon 6975P-C).", "Together these used 1.8 vCPU-hours and 4 s of an H100."]}}